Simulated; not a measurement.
{"material": "amorphous Hf₀.₅La₀.₅O₁.₂₇N₀.₃₂ on In₂AsP", "family": "amorphous insulators on silicon, germanium and other cubic channels", "design": {"channel": "In2AsP", "host": "La", "guest": "Hf", "share": 0.5, "nitrogen": 0.2}, "what": "one periodic stack of amorphous Hf₀.₅La₀.₅O₁.₂₇N₀.₃₂ and In₂AsP(001), with two interfaces", "formula": "Hf27In48La27As20N19O78P20", "method": "A stack is periodic, with two abrupt interfaces on In₂AsP(001), and has no native oxide, interlayer, hydrogen or fixed charge. Both of the channel's faces end in In. The insulator has just enough extra anions to take the electrons of the faces' cut bonds. The channel is an unstrained, ordered cell of eight atoms, and not a random alloy. The insulator was melted and quenched between the faces by the learned potential PET-MAD, with every mass set to 25 u, under restraints that keep the channel whole, its back bonds free of anions, the anions apart and the film unpolarised. Then r²SCAN relaxed it for up to about eight steps at one k-point, with the channel's inner planes held, and lined up the two sides by the potentials at their atoms. The insulator's edges are medians over 6 cells of the glass alone, which PET-MAD quenched and r²SCAN relaxed. They are from PBE0 with 1/ε∞ of exact exchange, in one snapshot of PET-MAD's zero-point and 300 K vibrations. The channel's edges are HSE06's at r²SCAN's lattice, with the valence edge raised as spin–orbit coupling raises r²SCAN's. The code is our DFT code, but for the channel's lattice and spin–orbit shift and the glass's ε∞, which are VASP's.", "check_against_measurements": {"summary": "This method failed its check, against internal photoemission from one group on 12 channels and photoemission from seven groups on silicon. Between channels, a change in the insulator's conduction edge over the channel's valence edge was 0.68 eV off (root mean square), where 0.5 was allowed and predicting no change gives 0.70. A change of insulator was 0.69 eV off for electrons, against 0.64, and 0.87 for holes, against 0.92. Without silica, both were about twice as far off as predicting no change. Against internal photoemission, the conduction edges of insulators other than silica lay 0.5 eV too low on silicon, on average, and 0.5 eV too high on germanium. Barriers for holes were 0.7 eV too high on average, and Al₂O₃'s and HfO₂'s on silicon 0.9 to 2.3 eV too high. Nine of the alloy channels weren't compared, SiGe among them. The channel's gap, which the barrier for electrons subtracts, is unchecked, as are the density, the permittivity and the bonds.", "properties": {}}, "caveats": ["The potential feels no long-range field, and it sets where the ions near the interface end up, and so the interface's dipole. Melting eight pairs again in r²SCAN moved their mean barriers by up to 0.7 eV, and the standard errors leave that out.", "A stack has a gap if r²SCAN gives it over 0.3 eV at its one k-point. The others are averaged in, and the mean is unsound if they are the majority.", "By our own rule, a cell is partly crystallised if its cations' strongest Bragg peak is over half a perfect crystal's. Glassy ones have 0.15 to 0.4 of it, and some lie between.", "The hybrid's gaps of these glasses can miss those of real films by about 2 eV either way. Silica's is 9.9 eV against a measured 8.9 (Afanas'ev and Stesmans, 2000)."], "this_stack": {"electron_barrier_ev": 2.617, "hole_barrier_ev": 1.064, "r2scan_gap_at_one_k_point_ev": 1.375}, "mean_of_all_stacks": {"electron_barrier_ev": 2.734, "hole_barrier_ev": 0.947, "percent_with_a_gap": 100.0}, "partly_crystallised": false, "strongest_bragg_peak_of_the_cations": 0.256, "mean_atom_of_the_channel_faces": {"bonds_to_insulator_anions": 2.0, "bonds_to_insulator_cations": 0.188, "bonds_along_the_face": 0.0, "share_with_under_four_bonds": 0.062}, "largest_force_left_ev_angstrom": 0.281, "quench_ps": 13.8, "structure_from_learned_potential": {"lattice_angstrom": [[12.012, 0.0, 0.0], [0.0, 12.012, 0.0], [0.0, 0.0, 33.713]], "sites_fractional": [["In", 0.0014, 0.972, 0.4646], ["In", 0.2715, 0.2577, 0.435], ["In", 0.9671, 0.4903, 0.4366], ["In", 0.2607, 0.7765, 0.4509], ["In", 0.5028, 0.9514, 0.4493], ["In", 0.7627, 0.2819, 0.429], ["In", 0.4878, 0.4718, 0.4418], ["In", 0.7886, 0.771, 0.4471], ["P", 0.1247, 0.3799, 0.3991], ["As", 0.3898, 0.1043, 0.4036], ["P", 0.128, 0.8871, 0.4063], ["As", 0.3709, 0.6273, 0.4055], ["P", 0.6131, 0.3773, 0.3925], ["As", 0.8931, 0.1187, 0.4061], ["P", 0.6424, 0.8698, 0.4019], ["As", 0.8711, 0.6355, 0.3941], ["In", 0.0067, 0.2466, 0.3565], ["In", 0.2455, 0.001, 0.3567], ["In", 0.014, 0.7593, 0.3564], ["In", 0.2468, 0.505, 0.3561], ["In", 0.4969, 0.2388, 0.3537], ["In", 0.7538, 0.007, 0.3577], ["In", 0.5078, 0.7487, 0.3582], ["In", 0.7449, 0.5039, 0.3528], ["P", 0.125, 0.125, 0.3118], ["As", 0.375, 0.375, 0.3118], ["P", 0.125, 0.625, 0.3118], ["As", 0.375, 0.875, 0.3118], ["P", 0.625, 0.125, 0.3118], ["As", 0.875, 0.375, 0.3118], ["P", 0.625, 0.625, 0.3118], ["As", 0.875, 0.875, 0.3118], ["In", 0.004, 0.0, 0.2672], ["In", 0.246, 0.25, 0.2672], ["In", 0.004, 0.5, 0.2672], ["In", 0.246, 0.75, 0.2672], ["In", 0.504, 0.0, 0.2672], ["In", 0.746, 0.25, 0.2672], ["In", 0.504, 0.5, 0.2672], ["In", 0.746, 0.75, 0.2672], ["P", 0.125, 0.375, 0.2227], ["As", 0.375, 0.125, 0.2227], ["P", 0.125, 0.875, 0.2227], ["As", 0.375, 0.625, 0.2227], ["P", 0.625, 0.375, 0.2227], ["As", 0.875, 0.125, 0.2227], ["P", 0.625, 0.875, 0.2227], ["As", 0.875, 0.625, 0.2227], ["In", 0.004, 0.25, 0.1781], ["In", 0.246, 0.0, 0.1781], ["In", 0.004, 0.75, 0.1781], ["In", 0.246, 0.5, 0.1781], ["In", 0.504, 0.25, 0.1781], ["In", 0.746, 0.0, 0.1781], ["In", 0.504, 0.75, 0.1781], ["In", 0.746, 0.5, 0.1781], ["P", 0.125, 0.125, 0.1336], ["As", 0.375, 0.375, 0.1336], ["P", 0.125, 0.625, 0.1336], ["As", 0.375, 0.875, 0.1336], ["P", 0.625, 0.125, 0.1336], ["As", 0.875, 0.375, 0.1336], ["P", 0.625, 0.625, 0.1336], ["As", 0.875, 0.875, 0.1336], ["In", 0.0057, 0.9992, 0.0878], ["In", 0.2467, 0.2474, 0.0884], ["In", 0.9965, 0.5076, 0.0907], ["In", 0.2474, 0.7501, 0.09], ["In", 0.5099, 0.9948, 0.0882], ["In", 0.7457, 0.2464, 0.0876], ["In", 0.5089, 0.4928, 0.0908], ["In", 0.7502, 0.7514, 0.088], ["P", 0.1151, 0.3773, 0.0476], ["As", 0.3825, 0.1224, 0.0419], ["P", 0.1257, 0.8671, 0.0424], ["As", 0.3878, 0.6267, 0.0494], ["P", 0.6174, 0.3702, 0.0433], ["As", 0.8752, 0.1165, 0.04], ["P", 0.6363, 0.877, 0.0408], ["As", 0.8706, 0.6234, 0.0403], ["In", 0.9494, 0.3039, 0.0101], ["In", 0.2797, 0.9659, 0.0035], ["In", 0.0263, 0.7207, 0.9974], ["In", 0.2431, 0.5112, 0.0119], ["In", 0.5281, 0.2228, 0.9946], ["In", 0.7277, 0.0169, 0.9901], ["In", 0.5336, 0.7217, 0.0018], ["In", 0.7304, 0.4965, 0.9966], ["O", 0.0843, 0.1696, 0.5966], ["N", 0.246, 0.9597, 0.9416], ["O", 0.9679, 0.7636, 0.9405], ["Hf", 0.8852, 0.7334, 0.7395], ["La", 0.7792, 0.0816, 0.6885], ["O", 0.4454, 0.978, 0.7993], ["La", 0.6443, 0.3285, 0.7765], ["O", 0.4684, 0.3434, 0.6095], ["O", 0.3686, 0.3715, 0.4702], ["O", 0.0205, 0.861, 0.7528], ["Hf", 0.6739, 0.6697, 0.8238], ["La", 0.2827, 0.2808, 0.6254], ["Hf", 0.9564, 0.4811, 0.5721], ["O", 0.8839, 0.6013, 0.5324], ["La", 0.677, 0.918, 0.7749], ["O", 0.1739, 0.8938, 0.6959], ["Hf", 0.7679, 0.282, 0.9303], ["O", 0.6482, 0.3888, 0.9149], ["N", 0.426, 0.4063, 0.8979], ["N", 0.6279, 0.6131, 0.9605], ["O", 0.9779, 0.786, 0.5686], ["O", 0.0347, 0.359, 0.8139], ["O", 0.2397, 0.0945, 0.7647], ["N", 0.7951, 0.4047, 0.5497], ["La", 0.6174, 0.976, 0.8863], ["O", 0.2187, 0.4486, 0.6205], ["O", 0.2709, 0.8096, 0.786], ["N", 0.4541, 0.2191, 0.7629], ["O", 0.7448, 0.7158, 0.6209], ["O", 0.1065, 0.5731, 0.5571], ["O", 0.2215, 0.1879, 0.9181], ["O", 0.7242, 0.9918, 0.8312], ["O", 0.1518, 0.2209, 0.6748], ["O", 0.1804, 0.7645, 0.5044], ["N", 0.8189, 0.8879, 0.7107], ["O", 0.3766, 0.9818, 0.63], ["Hf", 0.7347, 0.5234, 0.5095], ["N", 0.5394, 0.7522, 0.7837], ["Hf", 0.5464, 0.3658, 0.6647], ["O", 0.2227, 0.7719, 0.8908], ["O", 0.0156, 0.8397, 0.8461], ["N", 0.2023, 0.3882, 0.7446], ["La", 0.0614, 0.2484, 0.7488], ["N", 0.4419, 0.9778, 0.7148], ["O", 0.3675, 0.7284, 0.7168], ["O", 0.8111, 0.6324, 0.8613], ["O", 0.4328, 0.1993, 0.9353], ["Hf", 0.9414, 0.7049, 0.8264], ["La", 0.9472, 0.0145, 0.5788], ["O", 0.6657, 0.9479, 0.6499], ["Hf", 0.7149, 0.7982, 0.6703], ["O", 0.8106, 0.287, 0.8024], ["O", 0.4272, 0.6296, 0.6055], ["O", 0.0017, 0.0723, 0.8832], ["O", 0.4066, 0.6578, 0.9181], ["La", 0.106, 0.2326, 0.8646], ["Hf", 0.5423, 0.2601, 0.8888], ["O", 0.9918, 0.9023, 0.6344], ["Hf", 0.9978, 0.2299, 0.6501], ["N", 0.9187, 0.8259, 0.4858], ["La", 0.1561, 0.5902, 0.9038], ["N", 0.7973, 0.7596, 0.7931], ["La", 0.4563, 0.3552, 0.5407], ["Hf", 0.5161, 0.1301, 0.7165], ["O", 0.2786, 0.275, 0.5537], ["N", 0.9945, 0.7273, 0.6874], ["Hf", 0.4032, 0.4258, 0.8347], ["Hf", 0.413, 0.8544, 0.7577], ["O", 0.4, 0.2386, 0.6863], ["N", 0.8464, 0.382, 0.9708], ["N", 0.6684, 0.1642, 0.9631], ["La", 0.7717, 0.7329, 0.9236], ["La", 0.771, 0.7739, 0.5532], ["Hf", 0.2565, 0.5807, 0.593], ["La", 0.3714, 0.7926, 0.6512], ["La", 0.2637, 0.0566, 0.6922], ["O", 0.7374, 0.9154, 0.9385], ["O", 0.6175, 0.2061, 0.6678], ["O", 0.5661, 0.7154, 0.6683], ["O", 0.5489, 0.8139, 0.5736], ["Hf", 0.9982, 0.9141, 0.6944], ["O", 0.342, 0.5318, 0.539], ["O", 0.5727, 0.4767, 0.4964], ["La", 0.3939, 0.7303, 0.8434], ["Hf", 0.3062, 0.3304, 0.9313], ["O", 0.6965, 0.5213, 0.7968], ["O", 0.4422, 0.4612, 0.7755], ["O", 0.5342, 0.5792, 0.8554], ["La", 0.5473, 0.5928, 0.731], ["La", 0.1904, 0.4562, 0.5014], ["O", 0.4156, 0.8206, 0.4759], ["O", 0.8635, 0.1408, 0.63], ["Hf", 0.3625, 0.3565, 0.7357], ["O", 0.6411, 0.6011, 0.5588], ["O", 0.3025, 0.2961, 0.8273], ["La", 0.1219, 0.9601, 0.8012], ["N", 0.1989, 0.7082, 0.6277], ["Hf", 0.5988, 0.6149, 0.616], ["O", 0.9264, 0.3146, 0.696], ["Hf", 0.0312, 0.7316, 0.6265], ["La", 0.7412, 0.2793, 0.6017], ["La", 0.8412, 0.4924, 0.6733], ["O", 0.7592, 0.6553, 0.7081], ["O", 0.0203, 0.122, 0.8], ["O", 0.8879, 0.2917, 0.8869], ["O", 0.9263, 0.3636, 0.6181], ["O", 0.9858, 0.0841, 0.6952], ["La", 0.1621, 0.7171, 0.727], ["O", 0.6877, 0.1787, 0.8824], ["La", 0.4827, 0.6943, 0.5272], ["Hf", 0.6934, 0.0942, 0.5246], ["O", 0.7417, 0.2033, 0.4835], ["Hf", 0.0301, 0.7094, 0.5161], ["O", 0.5461, 0.3333, 0.8362], ["O", 0.2955, 0.5618, 0.8402], ["O", 0.0647, 0.5814, 0.4756], ["O", 0.1751, 0.4007, 0.9044], ["Hf", 0.1249, 0.2101, 0.5374], ["N", 0.0268, 0.35, 0.5343], ["O", 0.334, 0.3921, 0.9826], ["O", 0.6947, 0.6889, 0.4915], ["O", 0.6399, 0.7799, 0.8725], ["N", 0.8284, 0.4173, 0.4668], ["O", 0.8376, 0.1738, 0.5512], ["O", 0.4026, 0.8335, 0.9858], ["O", 0.7563, 0.9675, 0.5578], ["O", 0.1547, 0.6194, 0.974], ["Hf", 0.8719, 0.3002, 0.5129], ["O", 0.6647, 0.1043, 0.7435], ["O", 0.2447, 0.0612, 0.851], ["N", 0.0038, 0.6399, 0.7733], ["O", 0.9463, 0.5833, 0.62], ["Hf", 0.5249, 0.5403, 0.9125], ["O", 0.4581, 0.1268, 0.8631], ["O", 0.6, 0.1767, 0.5625], ["Hf", 0.3297, 0.0697, 0.9023], ["La", 0.1429, 0.5022, 0.7978], ["O", 0.0437, 0.0674, 0.5167], ["N", 0.6617, 0.469, 0.6362], ["La", 0.8538, 0.1306, 0.8403], ["O", 0.1718, 0.2472, 0.4827], ["O", 0.6423, 0.4146, 0.7146], ["Hf", 0.3419, 0.8176, 0.9312], ["La", 0.8655, 0.4356, 0.8403], ["O", 0.0256, 0.5759, 0.8542], ["O", 0.4268, 0.9097, 0.894], ["La", 0.0662, 0.9129, 0.9087], ["Hf", 0.3678, 0.1278, 0.8049], ["O", 0.4304, 0.4599, 0.6931], ["La", 0.5417, 0.9909, 0.5991], ["O", 0.5751, 0.0093, 0.4993]]}, "structure_after_r2scan": {"lattice_angstrom": [[12.012, 0.0, 0.0], [0.0, 12.012, 0.0], [0.0, 0.0, 33.713]], "sites_fractional": [["In", 0.0303, 0.9392, 0.4744], ["In", 0.2634, 0.2545, 0.436], ["In", 0.9691, 0.4949, 0.4373], ["In", 0.2548, 0.7729, 0.4499], ["In", 0.4947, 0.9496, 0.4527], ["In", 0.7657, 0.2845, 0.4279], ["In", 0.4839, 0.4631, 0.4424], ["In", 0.7788, 0.7727, 0.4475], ["P", 0.1223, 0.3798, 0.3988], ["As", 0.3862, 0.1032, 0.405], ["P", 0.126, 0.8842, 0.4047], ["As", 0.371, 0.6242, 0.4067], ["P", 0.611, 0.3756, 0.3922], ["As", 0.8916, 0.1206, 0.4054], ["P", 0.6353, 0.875, 0.4028], ["As", 0.8663, 0.6367, 0.3948], ["In", 0.0038, 0.2451, 0.3566], ["In", 0.2447, 0.0011, 0.3568], ["In", 0.0109, 0.7567, 0.3566], ["In", 0.2465, 0.5044, 0.3567], ["In", 0.4947, 0.2361, 0.3544], ["In", 0.7542, 0.0102, 0.3585], ["In", 0.507, 0.7485, 0.3591], ["In", 0.7437, 0.5027, 0.3533], ["P", 0.125, 0.125, 0.3118], ["As", 0.375, 0.375, 0.3118], ["P", 0.125, 0.625, 0.3118], ["As", 0.375, 0.875, 0.3118], ["P", 0.625, 0.125, 0.3118], ["As", 0.875, 0.375, 0.3118], ["P", 0.625, 0.625, 0.3118], ["As", 0.875, 0.875, 0.3118], ["In", 0.004, 0.0, 0.2672], ["In", 0.246, 0.25, 0.2672], ["In", 0.004, 0.5, 0.2672], ["In", 0.246, 0.75, 0.2672], ["In", 0.504, 0.0, 0.2672], ["In", 0.746, 0.25, 0.2672], ["In", 0.504, 0.5, 0.2672], ["In", 0.746, 0.75, 0.2672], ["P", 0.125, 0.375, 0.2227], ["As", 0.375, 0.125, 0.2227], ["P", 0.125, 0.875, 0.2227], ["As", 0.375, 0.625, 0.2227], ["P", 0.625, 0.375, 0.2227], ["As", 0.875, 0.125, 0.2227], ["P", 0.625, 0.875, 0.2227], ["As", 0.875, 0.625, 0.2227], ["In", 0.004, 0.25, 0.1781], ["In", 0.246, 0.0, 0.1781], ["In", 0.004, 0.75, 0.1781], ["In", 0.246, 0.5, 0.1781], ["In", 0.504, 0.25, 0.1781], ["In", 0.746, 0.0, 0.1781], ["In", 0.504, 0.75, 0.1781], ["In", 0.746, 0.5, 0.1781], ["P", 0.125, 0.125, 0.1336], ["As", 0.375, 0.375, 0.1336], ["P", 0.125, 0.625, 0.1336], ["As", 0.375, 0.875, 0.1336], ["P", 0.625, 0.125, 0.1336], ["As", 0.875, 0.375, 0.1336], ["P", 0.625, 0.625, 0.1336], ["As", 0.875, 0.875, 0.1336], ["In", 0.0036, 0.0017, 0.0878], ["In", 0.2459, 0.2483, 0.0884], ["In", 0.9959, 0.5078, 0.0909], ["In", 0.2462, 0.7509, 0.0902], ["In", 0.5079, 0.9961, 0.0881], ["In", 0.7459, 0.2461, 0.0864], ["In", 0.5073, 0.4945, 0.0907], ["In", 0.7488, 0.7524, 0.0883], ["P", 0.114, 0.3777, 0.0481], ["As", 0.3805, 0.1242, 0.043], ["P", 0.1219, 0.867, 0.0442], ["As", 0.3863, 0.629, 0.0499], ["P", 0.6162, 0.3722, 0.044], ["As", 0.8769, 0.1177, 0.0387], ["P", 0.6341, 0.8778, 0.0418], ["As", 0.868, 0.6224, 0.042], ["In", 0.9479, 0.3091, 0.0093], ["In", 0.276, 0.9666, 0.0061], ["In", 0.0215, 0.7219, 0.9994], ["In", 0.2409, 0.5138, 0.0128], ["In", 0.5226, 0.228, 0.9958], ["In", 0.7219, 0.0177, 0.9905], ["In", 0.5305, 0.7242, 0.0019], ["In", 0.7273, 0.5006, 0.9971], ["O", 0.074, 0.1753, 0.5975], ["N", 0.2378, 0.9615, 0.9451], ["O", 0.9572, 0.7675, 0.9442], ["Hf", 0.8738, 0.7344, 0.7407], ["La", 0.7607, 0.0807, 0.6865], ["O", 0.4555, 0.9818, 0.8011], ["La", 0.6366, 0.3266, 0.7766], ["O", 0.4575, 0.3439, 0.6095], ["O", 0.3639, 0.3651, 0.4705], ["O", 0.0097, 0.8656, 0.7542], ["Hf", 0.6624, 0.6689, 0.8236], ["La", 0.2696, 0.2834, 0.6266], ["Hf", 0.956, 0.4813, 0.5716], ["O", 0.8815, 0.6018, 0.5309], ["La", 0.6679, 0.9213, 0.7762], ["O", 0.1603, 0.9029, 0.697], ["Hf", 0.7597, 0.2857, 0.9324], ["O", 0.6403, 0.3922, 0.9176], ["N", 0.4199, 0.408, 0.9003], ["N", 0.6257, 0.6161, 0.9616], ["O", 0.9742, 0.7901, 0.5689], ["O", 0.0272, 0.3659, 0.8177], ["O", 0.2391, 0.0749, 0.7723], ["N", 0.7983, 0.4054, 0.5491], ["La", 0.6045, 0.976, 0.8842], ["O", 0.2072, 0.453, 0.6179], ["O", 0.266, 0.8148, 0.791], ["N", 0.4378, 0.2201, 0.7636], ["O", 0.7411, 0.7097, 0.6226], ["O", 0.1043, 0.5798, 0.555], ["O", 0.2176, 0.1897, 0.9218], ["O", 0.7214, 0.9964, 0.8324], ["O", 0.1369, 0.2288, 0.6748], ["O", 0.1458, 0.8083, 0.4969], ["N", 0.8057, 0.8891, 0.7124], ["O", 0.3827, 0.9676, 0.6198], ["Hf", 0.7327, 0.5219, 0.5092], ["N", 0.5287, 0.7521, 0.7843], ["Hf", 0.5321, 0.3688, 0.6657], ["O", 0.2136, 0.7723, 0.8946], ["O", 0.0025, 0.8386, 0.8505], ["N", 0.185, 0.3755, 0.7488], ["La", 0.0125, 0.2645, 0.7545], ["N", 0.4221, 0.9808, 0.7142], ["O", 0.3573, 0.7338, 0.7199], ["O", 0.7991, 0.6339, 0.8627], ["O", 0.4318, 0.2003, 0.9379], ["Hf", 0.9304, 0.7064, 0.8279], ["La", 0.9404, 0.0173, 0.5805], ["O", 0.6606, 0.9444, 0.6472], ["Hf", 0.7048, 0.7969, 0.6704], ["O", 0.8158, 0.2865, 0.7979], ["O", 0.4204, 0.6323, 0.6046], ["O", 0.9972, 0.0756, 0.8854], ["O", 0.4033, 0.6601, 0.9222], ["La", 0.1058, 0.2359, 0.8665], ["Hf", 0.5336, 0.2636, 0.8894], ["O", 0.9777, 0.9062, 0.6364], ["Hf", 0.9841, 0.2366, 0.6513], ["N", 0.904, 0.8185, 0.4882], ["La", 0.143, 0.5908, 0.9051], ["N", 0.7879, 0.7595, 0.7946], ["La", 0.453, 0.3468, 0.5419], ["Hf", 0.4994, 0.1309, 0.7161], ["O", 0.2759, 0.2674, 0.5542], ["N", 0.984, 0.7288, 0.6882], ["Hf", 0.393, 0.4289, 0.8365], ["Hf", 0.4016, 0.8597, 0.7597], ["O", 0.3814, 0.237, 0.6871], ["N", 0.8455, 0.39, 0.9707], ["N", 0.6736, 0.1749, 0.9705], ["La", 0.7627, 0.7372, 0.9233], ["La", 0.7663, 0.773, 0.5534], ["Hf", 0.2528, 0.587, 0.593], ["La", 0.3611, 0.8059, 0.6531], ["La", 0.2361, 0.0748, 0.704], ["O", 0.7232, 0.9198, 0.9385], ["O", 0.6031, 0.2103, 0.6686], ["O", 0.5547, 0.7198, 0.6679], ["O", 0.5627, 0.7972, 0.5704], ["Hf", 0.9836, 0.92, 0.6963], ["O", 0.336, 0.5366, 0.5374], ["O", 0.5687, 0.4759, 0.4964], ["La", 0.3852, 0.7317, 0.8458], ["Hf", 0.3016, 0.3322, 0.9345], ["O", 0.6895, 0.5165, 0.8003], ["O", 0.4153, 0.4675, 0.777], ["O", 0.521, 0.5774, 0.8561], ["La", 0.5248, 0.5971, 0.7303], ["La", 0.1878, 0.4529, 0.5019], ["O", 0.4049, 0.8179, 0.4774], ["O", 0.8514, 0.1475, 0.63], ["Hf", 0.3449, 0.3574, 0.7368], ["O", 0.6409, 0.5878, 0.5591], ["O", 0.2969, 0.2936, 0.8331], ["La", 0.1088, 0.9584, 0.8059], ["N", 0.1913, 0.7125, 0.628], ["Hf", 0.5903, 0.6175, 0.6152], ["O", 0.9071, 0.3255, 0.6954], ["Hf", 0.0246, 0.7371, 0.6275], ["La", 0.7327, 0.2857, 0.6009], ["La", 0.8369, 0.5072, 0.6701], ["O", 0.7486, 0.6568, 0.7092], ["O", 0.0117, 0.1248, 0.8021], ["O", 0.8759, 0.2948, 0.8878], ["O", 0.9214, 0.3694, 0.618], ["O", 0.9702, 0.0898, 0.6974], ["La", 0.1498, 0.7241, 0.7276], ["O", 0.6778, 0.1791, 0.8872], ["La", 0.4856, 0.6801, 0.5242], ["Hf", 0.6925, 0.098, 0.5229], ["O", 0.7386, 0.2049, 0.4818], ["Hf", 0.0221, 0.7084, 0.5172], ["O", 0.5364, 0.3336, 0.8366], ["O", 0.2825, 0.562, 0.8446], ["O", 0.0722, 0.5887, 0.4745], ["O", 0.169, 0.4028, 0.9098], ["Hf", 0.1237, 0.2059, 0.539], ["N", 0.0269, 0.3504, 0.5351], ["O", 0.3337, 0.3905, 0.9862], ["O", 0.685, 0.6858, 0.4913], ["O", 0.625, 0.779, 0.8723], ["N", 0.8296, 0.4184, 0.4664], ["O", 0.8346, 0.1747, 0.5498], ["O", 0.3984, 0.8366, 0.9884], ["O", 0.7535, 0.9688, 0.5562], ["O", 0.1496, 0.6217, 0.9761], ["Hf", 0.8732, 0.3004, 0.5124], ["O", 0.6492, 0.1055, 0.7428], ["O", 0.2378, 0.0601, 0.8552], ["N", 0.996, 0.6442, 0.7749], ["O", 0.945, 0.5881, 0.6183], ["Hf", 0.5185, 0.5418, 0.9138], ["O", 0.4521, 0.1262, 0.8659], ["O", 0.5975, 0.1847, 0.5594], ["Hf", 0.3229, 0.0704, 0.9055], ["La", 0.1364, 0.5065, 0.798], ["O", 0.0518, 0.0573, 0.5211], ["N", 0.6496, 0.4715, 0.6381], ["La", 0.8482, 0.1349, 0.8431], ["O", 0.161, 0.244, 0.4829], ["O", 0.6119, 0.4143, 0.718], ["Hf", 0.3327, 0.8176, 0.9341], ["La", 0.8554, 0.4395, 0.8413], ["O", 0.0129, 0.5763, 0.8556], ["O", 0.4167, 0.9093, 0.8968], ["La", 0.0564, 0.9161, 0.9124], ["Hf", 0.3654, 0.126, 0.8082], ["O", 0.4081, 0.4601, 0.6923], ["La", 0.5417, 0.9815, 0.5915], ["O", 0.5659, 0.0088, 0.5029]]}, "definitions": "The barrier for holes is the channel's valence edge less the insulator's, and that for electrons is the insulator's conduction edge less the channel's. By our own rule, the glass's valence edge passes over one filled level for every 20 anions, which in oxides usually puts it 0.2 to 0.7 eV under the highest, and with nitrogen can put it further. Its conduction edge passes over up to as many empty levels that are spread over fewer than ten atoms.", "run_times": ["r²SCAN and HSE06 on the channel's crystal in our DFT code (8 atoms): 118 s on 16 vCPUs (AMD EPYC).", "melt, quench and vibrations of the glass with PET-MAD, 6 runs (98 atoms): 749 to 2,158 s each on 4 vCPUs (AMD EPYC, Intel Xeon).", "r²SCAN relaxation of the glass in our DFT code, 6 runs (98 atoms): 384 to 1,051 s each on 16 vCPUs (AMD EPYC, Intel Xeon).", "levels of the glass in our DFT code, once with HSE06 and twice with dielectric-dependent PBE0, 6 runs (98 atoms): 467 to 2,624 s each on 16 vCPUs (AMD EPYC, Intel Xeon).", "melt and quench of the insulator on the channel with PET-MAD, 10 runs (239 atoms): 798 to 1,563 s each on 16 vCPUs (AMD EPYC, Intel Xeon).", "r²SCAN relaxation of the stack in our DFT code, 10 runs (239 atoms): 393 to 799 s each on 16 vCPUs (AMD EPYC, Intel Xeon)."]}